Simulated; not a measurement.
{"formula": "K2ZnPu3O12", "space_group": "P-1", "property": "band gap", "method": {"name": "HSE06, without phonons or spin–orbit coupling", "program": "dft", "known_error": "We have no test on such magnets, and in our tests on four magnetic dioxides of actinides HSE06 missed the measured gap by 0.3 eV on average."}, "notes": ["Spin–orbit coupling, which is left out, splits a partly filled f shell, and may change this gap markedly.", "Coordinates of k are in the reciprocal axes of the conventional cell.", "The remaining notes are on the crystal's structure and ground state.", "A partly filled 5f shell has several states in r²SCAN, and a calculation can end in one that is up to 0.1 eV per atom above the lowest, with another gap and another ranking of the magnetic orders. An order of the 5f electrons can distort a crystal far more here than it really does: in our tests it strained a cubic one by 3.5%.", "r²SCAN puts the filled 5f levels of plutonium too high and the empty ones too low, so the real gap may be much wider than r²SCAN's, as it was by 1.5 to 2 eV in our tests of three dioxides.", "r²SCAN can choose the wrong magnetic order, or give one to a crystal that really has none."], "caution": "The crystal's structure or ground state is in some doubt; see the notes after the results.", "values": {"band_gap_eV": 2.46, "gap_type": "direct", "valence_top_at": "zone-boundary point k = (0.5, 0.5, 0.5)", "conduction_bottom_at": "zone-boundary point k = (0.5, 0.5, 0.5)", "least_direct_gap_eV": 2.46, "band_gap_with_spin_orbit_eV": null}, "structure": {"cell": {"a": 7.275, "b": 7.365, "c": 7.45, "alpha": 64.42, "beta": 64.56, "gamma": 64.97}, "sites": [["K", "2i", 0.498, 0.6699, 0.6908], ["Zn", "1a", 0, 0, 0], ["Pu", "1b", 0, 0, 0.5], ["Pu", "1c", 0, 0.5, 0], ["Pu", "1d", 0.5, 0, 0], ["O", "2i", 0.0522, 0.0638, 0.6843], ["O", "2i", 0.0705, 0.6638, 0.703], ["O", "2i", 0.073, 0.6829, 0.0519], ["O", "2i", 0.3011, 0.9378, 0.3497], ["O", "2i", 0.3174, 0.9517, 0.9235], ["O", "2i", 0.3355, 0.3137, 0.9401]], "relaxed_in": "r²SCAN", "starting_structure": "a calculated one from the Alexandria database"}, "ground_state": {"method": "r²SCAN", "program": "dft", "energy_above_hull_meV_per_atom": 89, "band_gap_eV": 0.91, "band_gap_with_spin_orbit_eV": 0.67, "magnetic_order": "ferrimagnetic"}, "notes_on_the_results": {"notes": ["Both edges belong to the majority spin.", "HSE06 with spin–orbit coupling isn't set up here for magnets. The change that the coupling makes in r²SCAN would leave a gap of 2.22 eV, but what it does to this partly filled shell there needn't hold in HSE06.", "The remaining notes are on the crystal's structure and ground state.", "The crystal's relaxation began in space group R-3m with 18 atoms in the primitive cell, and didn't keep that symmetry.", "The ground state's moments on plutonium are the spins alone, without the orbital moments that spin–orbit coupling brings. The real moments on plutonium, and their order, may be quite different, or they may vanish.", "Against the structure on which the magnetic orders were first compared, the lowest one's relaxation strains the crystal by up to 1.7% and shifts atoms by up to 0.83 Å."]}, "run_times": {"this_property": ["HSE06 single point with band energies, 2 runs (18 atoms, 3×3×3 k-mesh, bands at 10 k-points, spin-polarised): 15 to 27 min each on 16 vCPUs (Intel Xeon).", "PBEsol+U single point, 2 runs (18 atoms, 12 k-points, spin-polarised): 46 to 64 s each on 4 vCPUs (Intel Xeon).", "PBEsol+U search for the lowest filling of the orbitals (18 atoms, 12 k-points, spin-polarised, light settings): 1.9 min on 4 vCPUs (Intel Xeon).", "Together these used 11 vCPU-hours."]}}